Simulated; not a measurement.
{"formula": "Na2TlCdF8", "space_group": "Pmmm", "property": "magnetic ground state among collinear orders", "method": {"name": "r²SCAN", "program": "dft", "known_error": "On oxides and halides that come out as metals without a U in our tests, it told rightly whether a magnet has a net moment or is an antiferromagnet in 25 of 44, and gave moments to 32 of 38 that have no magnetic order. Its competing phases and elements may have used any of our builds. Put on one zero, their energies agreed within 0.13 meV per atom in nine of ten, but about one magnetic run in fifty ended in another state."}, "notes": ["The moments are spins alone, and a site's is that within a sphere whose radius is about 0.4 of its atom's shortest bond.", "A label such as F1 counts that element's sites, in the structure's order.", "The values with spin–orbit coupling rest on a further run, with no atom moved and the spins started along c. All the others leave it out.", "Without a U, r²SCAN can turn an insulating oxide or halide with moments into a metal.", "r²SCAN can give a metal moments that are too large, or that the real one lacks, and can choose the wrong order."], "caution": "Some of these results are doubtful; see the notes after them.", "values": {"magnetic_order": "ferromagnetic", "kind_of_order_is_decided_in_this_method": false, "net_moment_μB_per_formula_unit": 1.0, "magnetisation_T": 0.076, "site_moments_μB": {"Cd": 0.09, "F1": 0.05, "F2": 0.23, "F3": 0.1}, "spin_polarisation_at_fermi_level_percent": -99, "whole_band_gap_of_the_insulating_spin_eV": 3.67, "with_spin_orbit": {"sizes_of_spin_moments_μB": {"F": {"from": 0.05, "to": 0.23}}, "net_spin_moment_μB_per_formula_unit": 0.99}, "without_it_on_the_same_k_points": {"sizes_of_spin_moments_μB": {"F": {"from": 0.05, "to": 0.23}}, "net_spin_moment_μB_per_formula_unit": 1.0}, "list_of_orders": [{"order": "parallel spins", "energy_meV_per_magnetic_atom": 0}, {"order": "spins opposed in none of the F2–F2 pairs at 2.56 Å, all at 2.91 Å and none at 7.50 Å", "energy_meV_per_magnetic_atom": 2.5}, {"order": "spins opposed in none of the F2–F2 pairs at 2.56 Å, none at 2.91 Å and all at 7.50 Å", "energy_meV_per_magnetic_atom": 7.4}, {"order": "spins opposed in none of the F2–F2 pairs at 2.56 Å, all at 2.91 Å and all at 7.50 Å", "energy_meV_per_magnetic_atom": 10.1}, {"order": "spins opposed in all of the F2–F2 pairs at 2.56 Å, none at 2.91 Å and none at 7.50 Å", "energy_meV_per_magnetic_atom": 21}]}, "structure": {"cell": {"a": 3.756, "b": 5.473, "c": 7.498}, "sites": [["Na", "2q", 0, 0, 0.2507], ["Tl", "1f", 0.5, 0.5, 0], ["Cd", "1h", 0.5, 0.5, 0.5], ["F", "2m", 0, 0.2637, 0], ["F", "2n", 0, 0.2657, 0.5], ["F", "4v", 0.5, 0.2626, 0.2458]], "relaxed_in": "r²SCAN", "starting_structure": "a calculated one from the Alexandria database"}, "ground_state": {"method": "r²SCAN", "program": "dft", "energy_above_hull_meV_per_atom": 50}, "notes_on_the_results": {"notes": ["By their coarse meshes of k-points, the list's energies can be several meV off.", "The polarisation is averaged over about 0.1 eV, and is negative since it favours the minority spin.", "The magnetic order is undecided, since the lowest states are too close to rank with confidence. One of them has opposed spins and no net moment, and the values are for another.", "This is the lowest state found from 17 collinear starts. The list's distances and energies, per magnetic atom, are from rougher runs with fewer k-points, on the structure relaxed from parallel spins. With the two compared states relaxed and with the full k-points, the best other state lies 2.1 meV per magnetic atom higher. The list leaves out further states, from +21 up. The atoms that count as magnetic here are 1/4 of the F.", "The ground state's Fermi level lies about 0.2 eV below a gap of about 3.3 eV, with 1 hole between them for every 12 atoms. It is a half-metal, with its gap in the majority spin."]}}